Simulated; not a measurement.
{"formula": "Ca(OH)2", "space_group": "P-3m1", "property": "the electronic and static permittivities, Born charges and optical vibrations at Γ", "method": {"name": "the dielectric response, starting from the crystal as relaxed in r²SCAN+D4", "program": "our DFT code", "run_in": "r²SCAN+D4", "as_run": ["Our DFT code calculated the response to a field by perturbation theory in r²SCAN, and the vibrations at Γ from displacements in r²SCAN+D4, for the relaxed crystal."], "by_quantity": ["birefringence: r²SCAN, of the electrons alone, at long wavelengths; in size", "electronic permittivity: r²SCAN", "refractive index: r²SCAN, of the electrons alone, at long wavelengths"], "in_general": "Perturbation theory gives the electronic permittivity and, except in most magnets, the Born charges. Where it can't take the ground state's functional, another stands in. Harmonic vibrations give the ions' part. Against measurements, r²SCAN's electronic permittivity was typically 5% off (HSE06's 2%), at worst 31% high or 66% low, and the top frequency 3%. Across 120 crystals, r²SCAN's static permittivity was typically 4% off below 20, and 21% above. Our DFT code gives the electrons' response and force constants. A repeat uses VASP. Our own scripts take slopes where runs give only forces or Berry phases, impose symmetry and sum rules, find the modes, and apply Gonze and Lee's formulas."}, "notes": ["Our DFT code calculated the response to a field by perturbation theory in r²SCAN, and the vibrations at Γ from displacements in r²SCAN+D4, for the relaxed crystal."], "structure": {"cell": {"a": 3.574, "c": 4.794}, "sites": [["Ca", "1a", 0, 0, 0], ["O", "2d", "1/3", "2/3", 0.2384], ["H", "2d", "1/3", "2/3", 0.4391]], "relaxed_in": "r²SCAN+D4", "starting_structure": "a measured one from the Crystallography Open Database"}, "values": {"electronic_permittivity": "2.58 (in r²SCAN)", "static_permittivity": 8.9, "refractive_index": "1.606 (in r²SCAN)", "birefringence": "0.053 (in r²SCAN)", "lowest_optical_vibration_at_Γ_in_cm⁻¹": 258, "highest_vibration_at_Γ_without_the_longitudinal_shift_in_cm⁻¹": 3803, "highest_vibration_at_Γ_with_the_longitudinal_shift_in_cm⁻¹": 3815}, "notes_on_the_results": {"notes": ["Electronic permittivity ε∞, with the ions held: 2.64 in the plane of a and b and 2.47 along c, with a mean of 2.58. Well below the gap and above the vibrations, the mean gives a refractive index of 1.606, and the birefringence is 0.053, with the lower index for a field along c.", "Born charges in e, as means over directions: Ca +2.27, O −1.50, H +0.36.", "Static permittivity, with the ions free and the cell held: 11.2 in the plane of a and b and 4.23 along c, with a mean of 8.86. Of the 6.28 that the ions add to the mean, 5.06 comes from the vibration at 284 cm⁻¹ (kinetic energy 55% O and 36% Ca), 0.63 from that at 345 cm⁻¹ (89% H) and 0.58 from that at 351 cm⁻¹ (51% O and 46% Ca). The polar vibrations' mean frequency, weighted by what each adds and taken over inverse squares, is 293 cm⁻¹.", "Optical vibrations at Γ, without the longitudinal shift, in cm⁻¹: 258 (×2), 284* (×2), 345* (×2), 351*, 376, 713 (×2), 3783, 3803*. Those marked * are infrared-active. The lowest one's kinetic energy is 99% O, and the highest one's 94% H. With the field that a long polar wave brings, the highest frequency in any direction is 3815 cm⁻¹."]}, "run_times": {"this_calculation": ["Our DFT code, r²SCAN+D4 finite-difference Γ-point phonons with their ground state (5 atoms, 240 k-points): 23 s on 4 vCPUs (Intel Xeon).", "Our DFT code, r²SCAN DFPT permittivity and Born charges with their ground state (5 atoms, 240 k-points): 9 s on 4 vCPUs (AMD EPYC).", "Together these used 2.1 vCPU-minutes."]}}